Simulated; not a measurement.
{"formula": "SrCoGe2O6", "space_group": "C2/c", "property": "magnetic ordering temperature, exchange couplings and magnons", "method": {"name": "r²SCAN+U (U = 2.3 eV on Co) fit to collinear orders' energies, with a classical Monte Carlo", "program": "The DFT code and UppASD 6.0.2", "known_error": "On oxides and fluorides with a U it was mostly too low, and came within a quarter of the measured ordering temperature for 7 of 9 in our first test but only 1 of 11 in a second, where it gave 0.1 to 2 times the measured one, and it was far too high for a ferromagnetic iodide."}, "notes": ["The couplings are from the energies of collinear orders, with the relaxed crystal held. 14 runs were made, in cells of up to 40 atoms. The k-meshes have 18 to 40 points.", "The magnons are from linear spin-wave theory without anisotropy.", "The Curie–Weiss temperature is much rougher than an ordering temperature, and can have the wrong sign where couplings compete.", "A coupling's neighbours are the number of such pairs that an atom of its first site has, on average.", "With the same couplings, quantum spins S would have mean-field and Curie–Weiss temperatures (S + 1)/S times as large as these classical ones.", "With a U the couplings and magnons may still be too strong. Classical spins order too low, which can hide that in the temperature.", "The remaining notes are on the crystal's structure and ground state.", "In our tests on oxides, the gap in r²SCAN with a U missed measured ones by 0.5 eV on average, and was about as often too wide as too narrow.", "r²SCAN+U can choose the wrong magnetic order, or give one to a crystal that really has none."], "caution": "The crystal's structure or ground state is in some doubt; see the notes after the results.", "structure": {"cell": {"a": 10.262, "b": 9.272, "c": 5.501, "beta": 105.54}, "sites": [["Sr", "4e", 0, 0.1945, 0.25], ["Co", "4e", 0, 0.5918, 0.25], ["Ge", "8f", 0.2188, 0.0962, 0.7889], ["O", "8f", 0.107, 0.4161, 0.1326], ["O", "8f", 0.1451, 0.0201, 0.0204], ["O", "8f", 0.1445, 0.2598, 0.6897]], "relaxed_in": "r²SCAN+U (U = 2.3 eV on Co)", "starting_structure": "a calculated one from the Materials Cloud three-dimensional crystals database, as copied in the data set Massive Atomic Diversity"}, "values": {"neel_temperature_K": 11, "mean_field_temperature_K": 15, "curie_weiss_temperature_K": -11, "model_keeps_the_order": true, "magnon_bandwidth_meV": 3.1, "fastest_magnon_speed_km_per_s": 1.7, "slowest_magnon_speed_km_per_s": 0.61, "mean_spins_with_what_they_induce_μB": {"Co": 3.0}, "chief_couplings": [{"pair": "Co–Co", "distance_Å": 3.23, "neighbours": 2, "spins": "parallel", "J_meV": 0.32}, {"pair": "Co–Co", "distance_Å": 5.91, "neighbours": 2, "spins": "opposed", "J_meV": -0.82}, {"pair": "Co–Co", "distance_Å": 6.92, "neighbours": 4, "spins": "opposed", "J_meV": -0.43}, {"pair": "Co–Co", "distance_Å": 7.08, "neighbours": 2, "spins": "opposed", "J_meV": 0.01}]}, "ground_state": {"method": "r²SCAN+U", "program": "dft", "energy_above_hull_meV_per_atom": 0, "magnetic_order": "antiferromagnetic"}, "notes_on_the_results": {"notes": ["They are fitted to E = −Σ J e·e over pairs of unit vectors, so a positive J favours parallel spins. There are 5 couplings, out to 7.1 Å, which take in those of longer bonds. Of the couplings, 1 is too small to tell from none, and taken as none. The fit misses the energies by 0.01 meV per spin, where those energies span 3.4 meV per spin.", "All of one atom's couplings add up to: Co +3.99 meV. In such a sum each counts as positive where it favours this order. In the model, parallel spins lie 3.4 meV per spin above this order, with the structure held.", "In the model this order is stable against every small turn, so no spiral, canting or other order lies lower.", "The remaining notes are on the crystal's structure and ground state.", "One compound that might be among its lowest competing phases, Co₂₉Ge₁₃O₅₆ (from the Materials Project, space group R3, with 98 atoms in its primitive cell), went uncalculated, so the energy above the hull may be too low."]}, "run_times": {"this_property": ["r²SCAN+U single point, 12 runs (40 atoms, spin-polarised): from 28 s to 2.0 min (both of those: 24 k-points) on 16 vCPUs, summing to 9.3 min.", "r²SCAN+U single point, 2 runs (20 atoms, 40 k-points, spin-polarised): 26 to 49 s each on 4 vCPUs (AMD EPYC).", "UppASD, classical Heisenberg Monte Carlo temperature scan with the model's ground state and spin waves (4 spins and 20 couplings per cell, supercells of some thousands of spins): 11 s on 16 vCPUs (Intel Xeon).", "Together these used 2.6 vCPU-hours."]}}